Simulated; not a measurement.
{"formula": "La4N2SeS2", "space_group": "C2/m", "property": "spin–orbit splittings at the band edges", "method": {"name": "r²SCAN with spin–orbit coupling", "program": "dft", "known_error": "In our tests on 11 semiconductors with no atom heavier than tellurium, r²SCAN's split-off energies were typically 5% under the measured ones (in Carrier and Wei, arXiv:cond-mat/0403409), while its gaps are usually too narrow, and its spin splittings have had only one test against measurement (Sakano et al., arXiv:1205.3005)."}, "notes": ["The bands, and so the gap, were made self-consistent with spin–orbit coupling, with no atom moved.", "The crystal has an inversion, which with time reversal keeps every level twofold, so no band's spins are split.", "Coordinates of k are in the reciprocal axes of the conventional cell.", "The remaining notes are on the crystal's structure and ground state.", "The gap in r²SCAN+rVV10 is typically 20 to 30% too narrow, by our tests."], "values": {"r²SCAN_gap_without_the_coupling_eV": 1.23, "r²SCAN_gap_with_the_coupling_eV": 1.22, "valence_top_at": "Γ", "conduction_bottom_at": "near k = (1, 0, −0.01)", "valence_spin_splitting_meV": 0, "valence_spin_splitting_coefficient_α_eV_Å": 0, "conduction_spin_splitting_meV": 0, "conduction_spin_splitting_coefficient_α_eV_Å": 0}, "structure": {"cell": {"a": 16.32, "b": 3.981, "c": 7.973, "beta": 120.31}, "sites": [["La", "4i", 0.2273, 0, 0.2868], ["La", "4i", 0.4779, 0, 0.6978], ["N", "4i", 0.3281, 0, 0.6271], ["Se", "2a", 0, 0, 0], ["S", "4i", 0.1182, 0, 0.6852]], "relaxed_in": "r²SCAN+rVV10", "starting_structure": "a calculated one from the Alexandria database"}, "ground_state": {"method": "r²SCAN+rVV10", "program": "dft", "energy_above_hull_meV_per_atom": 95, "magnetic_order": "none"}, "notes_on_the_results": {"notes": ["Without the coupling, neither edge is a threefold level that lies clear of the other bands, so no split-off energy is given."]}, "run_times": {"this_property": ["r²SCAN single point, 2 runs (9 atoms): 10 s (48 k-points) and 18 s (200 k-points) on 4 vCPUs (AMD EPYC).", "r²SCAN single point with band energies, 2 runs (9 atoms, 48 k-points): 12 s (bands at 10 k-points) and 20 s (bands at 86 k-points) on 4 vCPUs (AMD EPYC).", "r²SCAN+SOC single point with band energies (9 atoms, 48 k-points, with a search for the band edges over many further k-points): 18 s on 16 vCPUs (AMD EPYC).", "Together these used 8.8 vCPU-minutes."]}}